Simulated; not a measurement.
{"formula": "FeP2O7", "space_group": "P2_1/m", "property": "Bader charges", "method": {"name": "r²SCAN+U (U = 2.5 eV on Fe), with Bader's analysis of the density", "program": "our DFT code", "known_error": "In our tests on over 100 crystals, our DFT code's and VASP's mean charges of an element differed by 0.01 e in the median, and by about 0.3 e at most, in perchlorates, where our DFT code's match a calculation with all the electrons."}, "notes": ["Sites are numbered by element in the order of the structure's list, and are given only where an element's atoms differ by 0.05 e or more.", "A Bader charge is not an oxidation state: in a salt it's usually smaller, and in an alloy it also counts how the atoms share the space.", "Our own script averages the atoms' charges, and gives any maximum of the density on a bond between two like atoms of a non-metal or metalloid to those atoms.", "Electrons between the atoms, as in an electride, count as an atom's unless the density has a maximum there.", "The remaining notes are on the crystal's structure and ground state.", "r²SCAN+U can choose the wrong magnetic order, or give one to a crystal that really has none."], "caution": "The crystal's structure or ground state is in some doubt; see the notes after the results.", "structure": {"cell": {"a": 6.749, "b": 5.28, "c": 8.37, "beta": 108.99}, "sites": [["Fe", "2e", 0.2041, 0.25, 0.2724], ["P", "2e", 0.1178, 0.25, 0.8408], ["P", "2e", 0.4456, 0.25, 0.6833], ["O", "2e", 0.1371, 0.25, 0.0244], ["O", "2e", 0.2618, 0.25, 0.5215], ["O", "2e", 0.3526, 0.25, 0.8364], ["O", "4f", 0.0126, 0.0138, 0.7485], ["O", "4f", 0.4205, 0.5152, 0.2941]], "relaxed_in": "r²SCAN+U (U = 2.5 eV on Fe)", "starting_structure": "a calculated one from the Alexandria database"}, "values": {"mean_charges_e": {"Fe": 2.12, "P": 3.91, "O": -1.42}, "charges_of_unlike_sites_e": {"O1": -1.44, "O2": -1.41, "O3": -1.58, "O4": -1.36, "O5": -1.39}, "mean_basin_volumes_Å3": {"Fe": 7.3, "P": 2.8, "O": 16.5}}, "ground_state": {"method": "r²SCAN+U", "program": "our DFT code", "energy_above_hull_meV_per_atom": 105, "magnetic_order": "ferromagnetic", "kind_of_order_is_decided_in_this_method": false}, "notes_on_the_results": {"notes": ["The basins leave out 9% of the cell, where the density is under 0.001 electrons per bohr³.", "The remaining notes are on the crystal's structure and ground state.", "Another structure of this formula, one from the Materials Project in space group P2_1/c, lies 8 meV per atom below the crystal.", "The magnetic order is undecided, since the lowest states are too close to rank with confidence.", "The crystal comes out as a metal with its U, which suits insulators: a U favours moments, and an order of charges or orbitals that would open a gap can be missed."]}, "run_times": {"this_property": ["Our DFT code, r²SCAN+U single point with Bader charges (20 atoms, 320 k-points, spin-polarised): 54 s on 16 vCPUs (AMD EPYC)."]}}